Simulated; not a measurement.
{"formula": "BaCo2N2", "space_group": "I4/mcm", "property": "altermagnetism and spin splitting", "method": {"name": "r²SCAN", "program": "dft", "known_error": "Its classing of a given order agreed with a second analysis for all 137 antiferromagnets in our tests, so it is as sure as the calculated order and structure."}, "notes": ["The remaining notes are on the crystal's structure and ground state.", "r²SCAN puts the magnetic metals Cr, Fe and Co too low in energy beside many of their compounds, so this crystal's energy above the hull may be too high."], "caution": "The crystal's structure or ground state is in some doubt; see the notes after the results.", "structure": {"cell": {"a": 6.039, "c": 9.005}, "sites": [["Ba", "4a", 0, 0, 0.25], ["Co", "8h", 0.132, 0.632, 0], ["N", "8h", 0.3361, 0.8361, 0]], "relaxed_in": "r²SCAN", "starting_structure": "a calculated one from the Materials Project"}, "values": {"is_altermagnet": false, "largest_spin_moment_within_a_sphere_μB": 0.53}, "ground_state": {"method": "r²SCAN", "program": "dft", "energy_above_hull_meV_per_atom": 36, "magnetic_order": "antiferromagnetic", "kind_of_order_is_decided_in_this_method": false}, "notes_on_the_results": {"notes": ["In the calculated order, spins are opposed in all of the Co–Co pairs at 2.26 Å. The real crystal's pattern can be another.", "It isn't an altermagnet, since an inversion takes one spin's atoms to the other's, which makes the two spins' bands the same at every k-point. None of the orders that were searched is one.", "The remaining notes are on the crystal's structure and ground state.", "The magnetic order is undecided, since the lowest states are too close to rank with confidence. DFT often gives a metal weak moments that the real one lacks, so this one's may not be real.", "In its magnetic order, a distortion strains the crystal by up to 0.6% and shifts atoms by up to 0.04 Å, which is averaged out in the structure that is given.", "Without a U, r²SCAN may turn an insulating nitride with moments into a metal: in our tests HSE06 opened a gap of over 0.3 eV in 12 of 40 such metals."]}}